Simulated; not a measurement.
{"fragment": "MoO2(acac)2", "formula": "MoC10H14O6", "covered_by": "C2H5*, 6 in the cell, or 3.4 a nm²", "abbreviations": {"acac": "acetylacetonate, C5H7O2"}, "face": "Mo(110)", "about": "Part of a network of reactions for the thermal atomic layer deposition of Mo on itself. The slab was cut from the crystal at rev-vdW-DF2's lattice (a = 3.149 Å), and is 6.7 Å thick, with its lowest 50% of atoms held. In rev-vdW-DF2's tests of this slab with Cl, CO and an adatom, a finer k-mesh than the energies' moved an energy of adsorption by up to 0.03 eV (1.5%), a wider cell (where the site was the same) by 0.02 eV (0.8%), and more held layers by 0.02 eV (0.9%), where the percentages are of those energies' mean size. ", "method": "Plane-wave PAW DFT in our DFT code. rev-vdW-DF2 made the structures and vibrations, from starts that learned potentials proposed, and r²SCAN+rVV10, optB88-vdW and RPBE are single points on those structures. optB88-vdW is close kin to rev-vdW-DF2, so their agreement shows little. RPBE has no dispersion, so it binds large fragments too weakly, to the slab and to each other. A star marks what is adsorbed. Energies are electronic, with no zero-point energy unless they say so. PET-MAD ran with D3 dispersion. The slab is Mo100, with its lowest 50 atoms held, in a cell of 1.75 nm² by 27.5 Å, with a dipole correction. Its k-mesh is 2×2 shifted for structures and 3×3 for energies, which are extrapolated from a Gaussian smearing of 0.2 eV. Each energy had a search for lower electronic states. rev-vdW-DF2's also tested for a magnet, and the other methods have spin only where it found one. In a bond or a structure the slab's atoms are marked (s) and the layer's (l), and z is from the slab's highest atom under the layer alone. Atoms count as bonded within 1.22 times the sum of their covalent radii plus 0.1 Å, and hollows of different stacking aren't told apart. Wavenumbers are with the slab held still, so by the reduced mass the stretch of a bond to one of its atoms is too low, by up to about half where that atom is much the lighter. The layer is held still too, so the stretch of a heavy atom's bond to one of its light atoms can be several times too low. The layer's copies are spectators, and whatever the equation names is added to them. Every structure has that same count, which stay whole on the slab but are arranged anew, and its energy is taken against the layer alone, as its own search arranged it, which needn't be the lowest way. What is added can squeeze the spectators into the rest of a small cell, which can cost more than on a wide face at this coverage. Only a metal atom that is added, bare or in a complex, may bond to spectators, and not if one of its ligands is their like. Any other bond to one counts as another species, and so as another step. Whether such a layer would form, or last at a process's temperature, isn't tested here.", "the_layer_alone_in_rev-vdW-DF2": {"copies_by_their_bonds": {"C to 1 Mo; C to 3 Mo; H to 1 Mo": 3, "C to 1 Mo; C to 3 Mo; H to 1 Mo (×2)": 2, "C to 1 Mo; C to 3 Mo; H to 1 Mo (×3)": 1}}, "known_errors": ["Against 9 binding energies of H, O and small molecules on Ru, Rh and Ir, derived from measurements, the mean absolute error was 0.33 eV (29% of the mean size) in rev-vdW-DF2, 0.49 (43%) in r²SCAN+rVV10, 0.33 (29%) in optB88-vdW and 0.29 (25%) in RPBE. In rev-vdW-DF2, all of them were too strong. RPBE's error is mostly that of NH₃ and two alkanes, which it binds too weakly or not at all. In rev-vdW-DF2, 7 differences between them of over 0.2 eV (0.61 on average) were 25% off, and 100% had the right sign. So rev-vdW-DF2 missed our pass mark (0.2 eV and 25%, with differences under 50% off and 85% right in sign). Trends between faces are barely tested. No measured case had a halogen, a precursor or a large ligand, or was on Mo or a compound.", "In all 26 whole reactions that were checked against tabulated enthalpies (of metal halides, carbonyls and RuO₄), all four methods put the way from the gaseous precursor to the film too far uphill, by a mean 1.6 to 1.9 eV a molecule (47% to 57% of the mean size). Their spread doesn't show this error, and how it's shared among the steps is unknown.", "That check is of clean faces. Among spectators only two values were checked, water's binding among O on Ru and CO's barrier to burning among O on Rh (with 0.44 of a layer, against the measured 0.5), and the mean absolute error was 0.18 eV (20% of the mean size) in rev-vdW-DF2, 0.33 (37%) in r²SCAN+rVV10, 0.18 (21%) in optB88-vdW and 0.27 (30%) in RPBE. These are too few for a pass.", "A lower arrangement may exist. A fragment that is no step's reactant has seldom had such a start.", "Of 161 random states and tops on covered faces, a search twice as long from another seed found one lower by over 0.1 eV for 29 (18%), by 1.12 eV at most, and only a higher one for 25. It found one for 1 of the 2 that had none.", "In 14 random cases with no spin in the narrower cells, VASP's r²SCAN+rVV10 gave the saddles' heights over their two ends within 0.008 eV of this program's on average (1.0% of their mean size), and 0.04 eV at worst."], "search": "The learned potential PET-MAD relaxed 56 starts, and then 32 changes to the lowest. The starts brought the free molecule down onto the layer or into a hole in it, or took its poses from the clean face, so a lower form may lie behind a barrier. Some were set aside, as it broke up (1 start). Another learned potential relaxed the lowest again. DFT relaxed 5 of the proposed structures. The given state is from one that was taken from the path of a step.", "reaction": "MoO2(acac)2(g) → MoO2(acac)2*", "its_energy_eV": {"covered": {"rev-vdW-DF2": -5.04, "r²SCAN+rVV10": -5.73, "optB88-vdW": -5.18, "RPBE": -0.9, "range": "4.83 eV, 115% of their mean size (0.69 eV without RPBE)", "signs": "agree"}, "clean": {"rev-vdW-DF2": -6.0, "r²SCAN+rVV10": -6.67, "optB88-vdW": -5.95, "RPBE": -2.74}}, "rise_from_the_clean_face_eV": {"r²SCAN+rVV10": 0.94, "optB88-vdW": 0.77, "RPBE": 1.84, "signs": "agree"}, "entrance": "PET-MAD pressed the molecule through the layer onto the slab and lifted it off in several ways, and DFT relaxed only the highest point of the lowest one or two, with the height of its centre held and springs that keep its bonds from stretching far, which can raise it. A point whose layer then moved by over 0.8 Å is passed over, so the easiest way in may be lower. It lay 3.6 Å from the slab, and at -0.56 eV against the free molecule in rev-vdW-DF2. So no clear barrier over the gas was seen, but the potential may hide one further in. The layer moved by up to 0.3 Å in that relaxation, so a point further in may lie higher.", "in_rev-vdW-DF2": {"bonded": "Mo to 4 Mo; C to 1 Mo (×2); C to 3 Mo; H to 1 Mo; O to 1 Mo; O to 3 Mo (×2)", "bonded_on_the_clean_face": "Mo to 4 Mo; C to 1 Mo (×2); C to 3 Mo; H to 1 Mo; O to 1 Mo; O to 3 Mo (×2)", "bonds_to_the_slab_Å": {"Mo1–Mo(s)": [2.73, 2.81, 2.87, 3.23], "C8–Mo(s)": [2.34], "C10–Mo(s)": [2.48, 2.49, 2.59], "C11–Mo(s)": [2.6], "H13–Mo(s)": [2.09], "O15–Mo(s)": [2.04], "O30–Mo(s)": [2.03, 2.14, 2.14], "O31–Mo(s)": [2.03, 2.11, 2.15]}, "own_bonds_Å": {"C2–C6": 1.51, "Mo1–O7": 2.06, "C6–O7": 1.28, "C6–C8": 1.41, "C8–C10": 1.49, "C10–C11": 1.53, "C11–H13": 1.15, "Mo1–O15": 2.33, "C10–O15": 1.42, "C16–C20": 1.51, "Mo1–O21": 2.07, "C20–O21": 1.29, "C20–C22": 1.41, "C22–C24": 1.4, "C24–C25": 1.5, "Mo1–O29": 2.08, "C24–O29": 1.29, "Mo1–O30": 2.18, "Mo1–O31": 2.13}, "bader_charge_e": -2.71, "bader_charges_e": {"Mo1": 1.59, "C2": 0.01, "C6": 0.75, "O7": -1.13, "C8": -0.21, "C10": 0.2, "C11": -0.04, "O15": -1.04, "C16": 0.02, "C20": 0.74, "O21": -1.12, "C22": -0.05, "C24": 0.73, "C25": 0.02, "O29": -1.11, "O30": -1.12, "O31": -1.11}, "work_function_eV": {"the_layer_alone": 3.22, "with_it": 3.0}, "wavenumbers_cm-1": "57 65 75 87 104 114 122 127 135 154 160 176 182 189 194 200 212 232 244 251 258 279 290 298 332 344 376 403 420 428 436 443 475 500 506 514 528 535 577 585 636 648 656 709 768 798 896 922 930 940 987 995 996 1006 1009 1011 1016 1033 1126 1178 1192 1257 1305 1335 1339 1341 1369 1378 1399 1404 1411 1415 1417 1419 1437 1463 1488 1496 1506 2387 2925 2936 2937 2961 2982 2986 2994 3027 3036 3037 3046 3087 3096", "to_the_nearest_spectators_Å": ["H9–H(l) 1.88", "H14–H(l) 2.16", "O29–H(l) 2.24"], "structure_Å": "Mo1 0.00 0.00 2.09; C2 1.46 3.59 4.05; H3 1.12 3.53 5.10; H4 2.47 3.14 4.01; H5 1.51 4.65 3.75; C6 0.51 2.80 3.18; O7 0.55 1.53 3.36; C8 -0.37 3.48 2.32; H9 -0.41 4.55 2.55; C10 -1.68 2.91 1.89; C11 -2.86 3.61 2.56; H12 -2.55 4.52 3.08; H13 -3.74 3.91 1.89; H14 -3.33 2.92 3.28; O15 -1.77 1.50 2.01; C16 -2.80 -2.22 4.59; H17 -3.29 -1.38 5.12; H18 -2.70 -3.07 5.27; H19 -3.45 -2.49 3.74; C20 -1.47 -1.76 4.05; O21 -1.52 -0.72 3.29; C22 -0.29 -2.45 4.40; H23 -0.39 -3.29 5.08; C24 1.01 -2.06 4.06; C25 2.20 -2.78 4.65; H26 2.89 -3.05 3.84; H27 1.91 -3.67 5.21; H28 2.74 -2.10 5.32; O29 1.33 -1.09 3.26; O30 -0.05 -2.01 1.25; O31 1.88 0.51 1.23; Mo(s) 1.58 -1.28 0.07; Mo(s) 0.67 1.41 -0.14; Mo(s) -1.25 -1.15 -0.14; Mo(s) -2.06 1.34 0.00; Mo(s) -0.17 3.89 0.03; Mo(s) -2.91 3.87 -0.03; Mo(s) -0.19 -3.71 -0.04; Mo(s) 3.42 1.32 0.03; H(l) -0.41 6.40 2.18; H(l) -3.97 0.89 2.97; H(l) 3.51 -0.69 2.93"}, "doubts": ["Some of these results are doubtful; see the notes after them."], "notes_on_the_results": {"doubts": ["In rev-vdW-DF2 1 of 4 starts of MoO2(acac)2* on the clean face didn't stay as they were. The lowest of those became MoO(acac)2* + O*, 0.04 eV below the given state, which may be short-lived."]}, "run_times": ["a search for a fragment's layers with the learned potential PET-MAD (233 atoms): 8,988 s on 16 vCPUs (AMD EPYC).", "anneals by molecular dynamics, and relaxations with a learned potential, and not DFT (142 atoms): 58 s on one shared H100.", "relaxations with a learned potential, and not DFT, 2 runs (142 to 173 atoms): 1 to 3 s each on one shared H100.", "rev-vdW-DF2 relaxation of a slab in our DFT code, 9 runs (142 to 173 atoms): 191 to 1,536 s each on 16 vCPUs (AMD EPYC, Intel Xeon).", "rev-vdW-DF2 single point on a slab in our DFT code, with a search for lower electronic states, 3 runs (142 atoms): 90 to 806 s each on 16 vCPUs (AMD EPYC).", "a search for a fragment's poses with the learned potential PET-MAD (131 atoms): 2,301 s on 16 vCPUs (AMD EPYC).", "a search for a fragment's poses among spectators with the learned potential PET-MAD, 2 runs (173 atoms): 2,016 to 3,095 s each on 16 vCPUs (AMD EPYC).", "a run of our DFT code that needed more memory, 4 runs (142 to 173 atoms): 218 to 647 s each on 16 vCPUs (AMD EPYC, Intel Xeon).", "rev-vdW-DF2 single point on a slab in our DFT code, with a search for lower electronic states, 4 runs (142 to 173 atoms): 478 to 608 s each on 32 vCPUs (AMD EPYC, Intel Xeon).", "r²SCAN+rVV10 single point on a slab in our DFT code, with a search for lower electronic states, 4 runs (142 to 173 atoms): 502 to 1,452 s each on 16 vCPUs (AMD EPYC, Intel Xeon).", "optB88-vdW single point on a slab in our DFT code, with a search for lower electronic states, 4 runs (142 to 173 atoms): 158 to 292 s each on 16 vCPUs (AMD EPYC).", "RPBE single point on a slab in our DFT code, with a search for lower electronic states, 4 runs (142 to 173 atoms): 119 to 220 s each on 16 vCPUs (AMD EPYC).", "rev-vdW-DF2 force constants of an adsorbate by finite differences in our DFT code, 6 runs (173 atoms): 1,299 to 2,797 s each on 16 vCPUs (AMD EPYC, Intel Xeon).", "rev-vdW-DF2 relaxation with a molecule's height held in our DFT code, with the learned potential PET-MAD choosing the steps, 2 runs (173 atoms): 920 to 1,898 s each on 16 vCPUs (AMD EPYC)."]}